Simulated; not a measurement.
{"formula": "Na3PoS2", "space_group": "Ibam", "property": "relaxed structure and formation energy", "method": {"name": "r²SCAN+rVV10", "program": "dft", "known_error": "On compounds with a large volume per atom in our tests, it missed measured formation enthalpies by 0.06 eV per atom and volumes by 1.7% on average."}, "notes": ["A learned potential took the relaxation's first steps, and DFT finished it. No distortion of lower symmetry was looked for, except any that an order of spins or orbitals brings, so the crystal may be unstable against one.", "The values with spin–orbit coupling rest on a further run, with no atom moved. All the others leave it out.", "The hull is built from a list of measured and predicted phases of these elements, in the same method. Most of those were relaxed by a learned potential and then loosely by DFT, which in a few left the potential's cell as it was.", "Without spin–orbit coupling, which lowers free atoms of Tl, Pb, Bi and Po, the cohesive energy is too high.", "The density takes Po's mass number as 209.", "A label such as Na1 counts that element's sites, in the structure's order.", "Our list of phases has no other structure of this formula, so none was compared.", "Nearly all the compounds of Po from which the hull is built are copies of like elements' compounds, so a missing competing phase is likelier than usual.", "Polonium has no stable isotope, so this crystal is radioactive."], "values": {"formation_energy_eV_per_atom": -0.966, "energy_above_hull_meV_per_atom": 35, "cohesive_energy_eV_per_atom": 2.97, "band_gap_eV": 0.0, "states_at_fermi_level_per_eV_per_atom": null, "unenhanced_sommerfeld_coefficient_mJ_per_K2_per_mol_of_atoms": null, "density_g_per_cm3": 3.83, "volume_Å3_per_atom": 24.74, "magnetic_order": "none", "formation_energy_with_spin_orbit_eV_per_atom": -0.974, "band_gap_with_spin_orbit_eV": 0.0, "states_at_fermi_level_with_spin_orbit_per_eV_per_atom": null, "dimensions_of_bonding": 3, "is_polar": false, "nearest_neighbours_Å": {"Na–S": 2.75, "Po–S": 2.75}, "neighbours": {"Na1": "4 S at 2.84 Å [NaS₄ tetrahedron, angles 98 to 123°]", "Na2": "4 S (2 at 2.75 and 2 at 2.86 Å), 4 Na (2 at 3.34 and 2 at 3.41 Å) and 2 Po at 3.45 Å", "Po": "2 S at 2.75 Å (180° apart), 2 Po at 3.34 Å and 4 Na at 3.45 Å", "S": "1 Po at 2.75 Å and 6 Na (2 at 2.75, 2 at 2.84 and 2 at 2.86 Å)"}, "lowest_mixture_of_other_formulas": [{"formula": "Na2S", "space_group": "Fm-3m", "share_of_atoms": 0.625, "formation_energy_eV_per_atom": -1.271, "structure_is_from": "the Materials Project"}, {"formula": "Na2PoS3", "space_group": "P2_1/c", "share_of_atoms": 0.25, "formation_energy_eV_per_atom": -0.816, "structure_is_by_analogy": true}, {"formula": "Po", "space_group": "P3_221", "share_of_atoms": 0.125, "formation_energy_eV_per_atom": -0.024, "lies_below_the_elements_reference": true, "structure_is_by_analogy": true}], "energy_above_that_mixture_meV_per_atom": 35}, "structure": {"cell": {"a": 6.73, "b": 13.204, "c": 6.683}, "sites": [["Na", "4a", 0, 0, 0.25], ["Na", "8g", 0, 0.2715, 0.25], ["Po", "4d", 0.5, 0, 0], ["S", "8j", 0.2001, 0.1413, 0]], "relaxed_in": "r²SCAN+rVV10", "before_relaxation": {"source": "a guess, made by putting other elements into another crystal's structure, with its cell estimated from like compounds, by learned potentials and a fit to DFT's volumes", "space_group": "Ibam", "cell": {"a": 6.789, "b": 13.15, "c": 6.757}, "sites": [["Na", "4a", 0, 0, 0.25], ["Na", "8g", 0, 0.272, 0.25], ["Po", "4d", 0.5, 0, 0], ["S", "8j", 0.2004, 0.1416, 0]]}}, "notes_on_the_results": {"notes": ["Through its 4 S, Na1 shares edges with 4 Na, and corners with 12 Na (Na–S–Na 105 to 160°). Through its 4 S, Na2 shares edges with 5 Na, and corners with 10 Na (Na–S–Na 105 to 160°). That count leaves out Po.", "The formation energy is relative to bcc Na, simple cubic Po and orthorhombic S₈.", "The relaxed crystal is itself among the listed phases, one built by analogy with a form of Na₃TeS₂.", "The relaxation ended with a net 0.19 μB in its cell of 12 atoms, which counts as only a trace, so the final run had no spin.", "With spin–orbit coupling it has no gap, as the last band that the electrons could fill and the next overlap by at least 0.03 eV. Without it there is none, as they overlap by at least 0.10 eV. The two overlaps come from different k-points, so a change in them needn't all be the coupling's.", "No value is given for the states at the Fermi level or the Sommerfeld coefficient, since the k-mesh may be too coarse for them."]}, "run_times": {"relaxation_and_ground_state": ["The learned potential PET-MAD, first guess at the structure, which DFT may not use (12 atoms): 10 s on 4 vCPUs (AMD EPYC).", "r²SCAN+rVV10 single point, 2 runs (12 atoms): 28 s (128 k-points, light settings) and 84 s (32 k-points, spin-polarised) on 4 vCPUs (Intel Xeon).", "r²SCAN+rVV10 single point, 2 runs (12 atoms): 16 s (288 k-points) and 19 s (128 k-points, spin-polarised, light settings) on 16 vCPUs (Intel Xeon).", "r²SCAN+rVV10 relaxation, 2 runs (12 atoms, 128 k-points, spin-polarised, 6 steps): 2.0 to 2.5 min each on 16 vCPUs (Intel Xeon).", "r²SCAN+rVV10 single point with band energies (12 atoms, 147 k-points, bands at 141 k-points): 31 s on 16 vCPUs (Intel Xeon).", "r²SCAN+rVV10 single point with density of states (12 atoms, 75 k-points, 600-point k-mesh for the density of states): 22 s on 16 vCPUs (Intel Xeon).", "r²SCAN+rVV10+SOC single point with density of states (12 atoms, 75 k-points, 600-point k-mesh for the density of states): 1.7 min on 16 vCPUs (Intel Xeon).", "r²SCAN+rVV10+SOC single point with band energies (12 atoms, 75 k-points, bands at 9 k-points): 31 s on 16 vCPUs (Intel Xeon).", "Together these used 2.3 vCPU-hours."]}}